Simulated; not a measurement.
{"formula": "TiRuF6", "space_group": "R-3", "property": "spin–orbit splittings at the band edges", "method": {"name": "r²SCAN with spin–orbit coupling", "program": "dft", "known_error": "In our tests on 11 semiconductors with no atom heavier than tellurium, r²SCAN's split-off energies were typically 5% under the measured ones (in Carrier and Wei, arXiv:cond-mat/0403409), while its gaps are usually too narrow, and its spin splittings have had only one test against measurement (Sakano et al., arXiv:1205.3005)."}, "notes": ["The bands, and so the gap, were made self-consistent with spin–orbit coupling, with no atom moved.", "The crystal has an inversion, which with time reversal keeps every level twofold, so no band's spins are split.", "Coordinates of k are in the reciprocal axes of the conventional cell.", "The remaining notes are on the crystal's structure and ground state.", "In our tests on five chlorides and bromides, the gap in r²SCAN with a U was up to 1.5 eV too narrow. We have tested no fluoride, whose gap may be several eV too narrow."], "structure": {"cell": {"a": 5.123, "c": 13.739}, "sites": [["Ti", "3a", 0, 0, 0], ["Ru", "3b", 0, 0, 0.5], ["F", "18f", 0.0148, 0.3863, 0.7462]], "relaxed_in": "r²SCAN+U (U = 1.4 eV on Ti)", "starting_structure": "a calculated one from the Alexandria database"}, "values": {"r²SCAN_gap_without_the_coupling_eV": 0.89, "r²SCAN_gap_with_the_coupling_eV": 0.77, "valence_top_at": "zone-boundary point k = (0, 0, 1.5)", "conduction_bottom_at": "near k = (0, 0.25, 0.5)", "valence_split_off_energy_eV": 0.21, "valence_spin_splitting_meV": 0, "valence_spin_splitting_coefficient_α_eV_Å": 0, "conduction_spin_splitting_meV": 0, "conduction_spin_splitting_coefficient_α_eV_Å": 0}, "ground_state": {"method": "r²SCAN+U", "program": "dft", "energy_above_hull_meV_per_atom": 69, "magnetic_order": "none"}, "notes_on_the_results": {"notes": ["Without the coupling, the valence edge at the zone-boundary point k = (0, 0, 1.5) has three levels within 44 meV. With it, the second pair of levels there lies 201 meV lower than the first, and the third 232 meV lower. That fits one threefold level which the crystal field has split, with a split-off energy of 214 meV, though the levels' orbitals weren't examined. The coupling has the reverse of its sign in p orbitals, so papers often give this energy a minus sign.", "Without the coupling, the conduction edge isn't a threefold level that lies clear of the other bands, so it gets no split-off energy."]}, "run_times": {"this_property": ["r²SCAN single point, 2 runs (8 atoms): 5 s (98 k-points) and 9 s (432 k-points) on 4 vCPUs.", "r²SCAN single point with band energies (8 atoms, 6×6×6 k-mesh, bands at 248 k-points): 5 s on 16 vCPUs (AMD EPYC).", "r²SCAN single point with band energies (8 atoms, 6×6×6 k-mesh, bands at 48 k-points): 9 s on 4 vCPUs (AMD EPYC).", "r²SCAN+SOC single point with band energies (8 atoms, 162 k-points, with a search for the band edges over many further k-points): 6 s on 16 vCPUs (AMD EPYC).", "Together these used 4.5 vCPU-minutes."]}}